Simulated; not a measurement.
{"formula": "Y2Pd4AuGe3", "space_group": "P-4m2", "property": "orbital make-up of the electronic states", "method": {"name": "r²SCAN, with Löwdin's projections of the states", "program": "our DFT code", "known_error": "In our tests on 61 crystals, our DFT code and VASP agreed within 0.05 eV on a centre and 1 point on a share nine times in ten, but another choice of orbitals often changes a share by 10 to 60% of itself, and typically moves a centre by 0.1 eV, or by 0.3 for an early metal's d and 0.7 for a metal's p."}, "notes": ["Our DFT code projects the states on free atoms' orbitals, made orthogonal by Löwdin's method, and our own script averages over energy, so counts and shares are approximate.", "A shell's centre is the mean energy of the middle 80% of its filled states, over all its element's atoms, and its marks are the means around their 10% and 90% points. Its count includes its share of the bonds, so a formally empty shell has one too.", "Energies are from the Fermi level, and states are counted down to −12 eV, or −17 for Y 4d, Ge 4s and Ge 4p. A shell may have gaps between its marks, so its centre is a mean and needn't be a level. Weight in a distant band can pull a mark far out, and the centre too.", "Densities of states are of both spins, and are converged to about 5%, except beside narrow peaks and in dips. Those at the Fermi level are averaged over about 0.1 eV, so beside a steep edge they take in its tail.", "The rest of the states lies in shells that aren't named, such as most elements' outer s, or in no orbital, as between the atoms. Most metals' empty p shells aren't projected on, so their neighbours' counts and shares take in part of that weight.", "The d shell of Y is wide enough to take in part of the neighbours' states, so its weight in the filled states and at the Fermi level can be too high.", "These states are calculated without spin–orbit coupling, which would split Au 5d."], "values": {"filled_shells": {"Y 4d": {"electrons_per_atom": 1.9, "centre_eV": -2.61, "lower_mark_eV": -7.2, "upper_mark_eV": -0.2}, "Pd 4d": {"electrons_per_atom": 9.3, "centre_eV": -3.63, "lower_mark_eV": -5.4, "upper_mark_eV": -2.0}, "Au 5d": {"electrons_per_atom": 9.6, "centre_eV": -4.73, "lower_mark_eV": -5.8, "upper_mark_eV": -2.5}, "Ge 4s": {"electrons_per_atom": 1.4, "centre_eV": -9.08, "lower_mark_eV": -10.3, "upper_mark_eV": -2.7}, "Ge 4p": {"electrons_per_atom": 3.0, "centre_eV": -3.47, "lower_mark_eV": -5.8, "upper_mark_eV": -0.5}}, "states_at_the_fermi_level_per_eV_per_atom": 0.63, "mean_states_per_eV_per_atom_in_ranges_from_the_fermi_level": {"−1.5 to 0 eV": 0.47, "−0.3 to 0 eV": 0.65, "0 to 0.3 eV": 0.58, "0 to 1.5 eV": 0.43}, "shares_at_the_fermi_level_percent": {"Ge 4p": 32, "Y 4d": 29, "Pd 4d": 23, "Au 5d": 2, "Ge 4s": 2, "the rest": 13}, "states_at_the_fermi_level_per_eV_per_atom_of_its_element": {"Y 4d": 0.92, "Pd 4d": 0.36, "Au 5d": 0.13, "Ge 4s": 0.038, "Ge 4p": 0.66}}, "structure": {"cell": {"a": 4.077, "c": 11.171}, "sites": [["Y", "2g", 0, 0.5, 0.2492], ["Pd", "1a", 0, 0, 0], ["Pd", "1b", 0.5, 0.5, 0], ["Pd", "2g", 0, 0.5, 0.6572], ["Au", "1c", 0.5, 0.5, 0.5], ["Ge", "1d", 0, 0, 0.5], ["Ge", "2g", 0, 0.5, 0.8705]], "relaxed_in": "r²SCAN", "starting_structure": "a calculated one from the Alexandria database"}, "ground_state": {"method": "r²SCAN", "program": "our DFT code", "energy_above_hull_meV_per_atom": 92, "magnetic_order": "none"}, "notes_on_the_results": {"notes": ["Within 1.5 eV of the Fermi level the density of states, per eV and atom and averaged over about 0.1 eV, is highest (0.65) at −0.20 eV. Within 1.5 eV of the Fermi level it is lowest (0.27) at +1.10 eV."]}, "run_times": {"this_property": ["Our DFT code, r²SCAN single point with density of states (10 atoms, 324 k-points, 1,536-point k-mesh for the density of states): 60 s on 16 vCPUs (Intel Xeon)."]}}